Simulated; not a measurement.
{"formula": "Ag2MgSiSe4", "space_group": "I-42m", "property": "relaxed structure and formation energy", "method": {"name": "r²SCAN+rVV10", "program": "dft", "known_error": "On compounds with a large volume per atom in our tests, it missed measured formation enthalpies by 0.06 eV per atom and volumes by 1.7% on average. Its competing phases and elements may have used any of our builds. Put on one zero, their energies agreed within 0.13 meV per atom in nine of ten, but about one magnetic run in fifty ended in another state."}, "notes": ["A learned potential took the relaxation's first steps, and DFT finished it. No distortion of lower symmetry was looked for, except any that an order of spins or orbitals brings, so the crystal may be unstable against one.", "The hull is built from a list of measured and predicted phases of these elements, in the same method. Most of those were relaxed by a learned potential and then loosely by DFT, which in a few left the potential's cell as it was.", "In our tests the cohesive energies of 22 transition metals missed by 0.4 eV per atom on average, and a compound carries its elements' errors in proportion.", "The formation energy is relative to fcc Ag, hcp Mg, diamond Si and trigonal Se.", "Our list of phases has no other structure of this formula, so none was compared.", "r²SCAN+rVV10 puts Cu's and Ag's filled d levels too high, so such a compound's gap is typically 0.6 to 1.1 eV too narrow, and can close."], "structure": {"cell": {"a": 5.743, "c": 12.034}, "sites": [["Ag", "4d", 0, 0.5, 0.25], ["Mg", "2a", 0, 0, 0], ["Si", "2b", 0, 0, 0.5], ["Se", "8i", 0.2267, 0.2267, 0.3874]], "relaxed_in": "r²SCAN+rVV10", "before_relaxation": {"source": "a calculated one, made by putting other elements into a structure from the Materials Project or the Crystallography Open Database and relaxing it with the learned potential PET-OMat", "space_group": "I-42m", "cell": {"a": 5.827, "c": 12.167}, "sites": [["Ag", "4d", 0, 0.5, 0.25], ["Mg", "2a", 0, 0, 0], ["Si", "2b", 0, 0, 0.5], ["Se", "8i", 0.2264, 0.2264, 0.387]]}}, "values": {"formation_energy_eV_per_atom": -0.575, "energy_above_hull_meV_per_atom": 55, "cohesive_energy_eV_per_atom": 3.55, "band_gap_eV": 1.24, "gap_is_direct": false, "least_direct_gap_eV": 1.27, "density_g_per_cm3": 4.89, "volume_Å3_per_atom": 24.81, "magnetic_order": "none", "dimensions_of_bonding": 3, "is_polar": false, "nearest_neighbours_Å": {"Si–Se": 2.29, "Mg–Se": 2.6, "Ag–Se": 2.63}, "neighbours": {"Ag": "4 Se at 2.63 Å [AgSe₄ tetrahedron, angles 102 to 113°]", "Mg": "4 Se at 2.60 Å [MgSe₄ tetrahedron, angles 106 to 117°]", "Si": "4 Se at 2.29 Å [SiSe₄ tetrahedron]", "Se": "1 Si at 2.29 Å, 1 Mg at 2.60 Å and 2 Ag at 2.63 Å"}, "lowest_mixture_of_other_formulas": [{"formula": "Ag8SiSe6", "space_group": "Pmn2_1", "share_of_atoms": 0.469, "formation_energy_eV_per_atom": -0.23, "structure_is_from": "Alexandria"}, {"formula": "Mg2SiSe4", "space_group": "Pnma", "share_of_atoms": 0.438, "formation_energy_eV_per_atom": -1.084, "structure_is_from": "the Materials Project"}, {"formula": "SiSe2", "space_group": "P2_1/c", "share_of_atoms": 0.094, "formation_energy_eV_per_atom": -0.504, "structure_is_by_analogy": true}], "energy_above_that_mixture_meV_per_atom": 55}, "notes_on_the_results": {"notes": ["Through its 4 Se, Ag shares corners with 4 Ag (Ag–Se–Ag 101°), 4 Mg and 4 Si. Through its 4 Se, Mg shares corners with 8 Ag and 4 Si. Through its 4 Se, Si shares corners with 8 Ag and 4 Mg.", "The SiSe₂ in the mixture lies 15 meV per atom below a measured form, which is in space group Ibam (COD 2107125).", "No moments survive from a start with parallel spins.", "The band gap is indirect, from the zone-boundary point k = (0.5, 0.5, 0) to Γ. The least direct gap lies at Γ. Here k is in the reciprocal axes of the conventional cell."]}, "run_times": {"relaxation_and_ground_state": ["The learned potential PET-MAD, first guess at the structure, which DFT may not use (8 atoms): 14 s on 4 vCPUs (AMD EPYC).", "r²SCAN+rVV10 single point, 2 runs (8 atoms): 8 s (200 k-points) and 9 s (75 k-points, spin-polarised) on 4 vCPUs (AMD EPYC).", "r²SCAN+rVV10 relaxation (8 atoms, 75 k-points, 5 steps): 11 s on 4 vCPUs (AMD EPYC).", "r²SCAN+rVV10 single point with band energies, 3 runs (8 atoms, 75 k-points): from 10 s (bands at 10 k-points) to 17 s (bands at 50 k-points) on 4 vCPUs (AMD EPYC), summing to 39 s.", "Together these used 5.4 vCPU-minutes."]}}